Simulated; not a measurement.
{"formula": "K5BaI6", "space_group": "C2/m", "property": "relaxed structure and formation energy", "method": {"name": "r²SCAN+rVV10", "program": "our DFT code"}, "notes": ["A learned potential took the relaxation's first steps, and DFT finished it. No distortion of lower symmetry was looked for, except any that an order of spins or orbitals brings, so the crystal may be unstable against one.", "The values with spin–orbit coupling rest on a further run, with no atom moved. All the others leave it out. In our tests on six compounds, our DFT code and VASP differed by 0.01 eV per atom on average in the coupling's effect on the formation energy.", "The hull is built from a list of measured and predicted phases of these elements, in the same method. Most of those were relaxed by a learned potential and then loosely by DFT, which in a few left the potential's cell as it was.", "The states at the Fermi level are averaged over about 0.1 eV.", "A label such as K1 counts that element's sites, in the structure's order.", "The formation energy is relative to bcc K, bcc Ba and solid I₂.", "Our list of phases has no other structure of this formula, so none was compared."], "structure": {"cell": {"a": 8.577, "b": 14.834, "c": 8.582, "beta": 109.42}, "sites": [["K", "2a", 0, 0, 0], ["K", "4g", 0, 0.333, 0], ["K", "4h", 0, 0.1666, 0.5], ["Ba", "2d", 0, 0.5, 0.5], ["I", "4i", 0.2507, 0, 0.7505], ["I", "8j", 0.2498, 0.3336, 0.7496]], "relaxed_in": "r²SCAN+rVV10", "before_relaxation": {"source": "a guess, made by putting other elements into another crystal's structure, and relaxing or resizing it with learned potentials", "space_group": "C2/m", "cell": {"a": 8.714, "b": 15.052, "c": 8.701, "beta": 109.37}, "sites": [["K", "2a", 0, 0, 0], ["K", "4g", 0, 0.3285, 0], ["K", "4h", 0, 0.1631, 0.5], ["Ba", "2d", 0, 0.5, 0.5], ["I", "4i", 0.2629, 0, 0.7541], ["I", "8j", 0.2429, 0.3356, 0.7419]]}}, "values": {"formation_energy_eV_per_atom": -1.615, "energy_above_hull_meV_per_atom": 58, "cohesive_energy_eV_per_atom": 2.91, "band_gap_eV": 0.0, "states_at_fermi_level_per_eV_per_atom": 0.44, "unenhanced_sommerfeld_coefficient_mJ_per_K2_per_mol_of_atoms": 1.04, "density_g_per_cm3": 3.53, "volume_Å3_per_atom": 42.9, "magnetic_order": "none", "formation_energy_with_spin_orbit_eV_per_atom": -1.601, "band_gap_with_spin_orbit_eV": 0.0, "states_at_fermi_level_with_spin_orbit_per_eV_per_atom": 0.44, "dimensions_of_bonding": 3, "is_polar": false, "nearest_neighbours_Å": {"Ba–I": 3.5, "K–I": 3.5}, "neighbours": {"K1": "6 I at 3.50 Å [KI₆ octahedron]", "K2": "6 I at 3.50 Å [KI₆ octahedron]", "K3": "6 I at 3.50 Å [KI₆ octahedron]", "Ba": "6 I at 3.50 Å [BaI₆ octahedron]", "I1": "1 Ba at 3.50 Å and 5 K at 3.50 Å", "I2": "1 Ba at 3.50 Å and 5 K at 3.50 Å"}, "lowest_mixture_of_other_formulas": [{"formula": "KI", "space_group": "Fm-3m", "share_of_atoms": 0.833, "formation_energy_eV_per_atom": -1.693, "structure_is_from": "the Materials Project"}, {"formula": "BaI2", "space_group": "Pnma", "share_of_atoms": 0.125, "formation_energy_eV_per_atom": -2.096, "structure_is_from": "the Materials Project"}, {"formula": "Ba", "share_of_atoms": 0.042}], "energy_above_that_mixture_meV_per_atom": 58}, "repeats": [{"of": "relaxation and ground state", "report": ["VASP relaxed K₅BaI₆ again in r²SCAN+rVV10, from our DFT code's structure but with its own starting spins, with VASP's own PAW files and energies of the elements. Our DFT code's values are in brackets.", "It has space group C2/m, with a = 8.585 Å (8.577 Å), b = 14.891 Å (14.834 Å), c = 8.598 Å (8.582 Å), β = 109.47° (109.42°), and no atom shifted by more than 0.011 Å within the cell.", "Formation energy: −1.616 eV per atom (−1.615).", "Volume: 43.18 Å³ per atom (42.90).", "Gap: 0.00 eV (0.00)."], "run_times": {"this_calculation": ["The learned potential PET-OMat, finite-difference Hessian to precondition DFT's relaxation, 3 runs (12 atoms): 10 to 11 s each on 4 vCPUs (Intel Xeon), summing to 32 s."]}}], "notes_on_the_results": {"notes": ["No moments survive from a start with parallel spins.", "Its Fermi level lies about 0.4 eV above a gap of about 4.6 eV, with 1 electron between them for every 12 atoms."], "on_the_method": {"known_error": "On compounds with a large volume per atom in our tests, it missed measured formation enthalpies by 0.06 eV per atom and volumes by 1.7% on average. Its competing phases and elements may have used any of our builds. Put on one zero, their energies agreed within 0.13 meV per atom in nine of ten, but about one magnetic run in fifty ended in another state."}}, "run_times": {"relaxation_and_ground_state": ["The learned potential PET-MAD, first guess at the structure, which DFT may not use (12 atoms): 10 s on 4 vCPUs (Intel Xeon).", "Our DFT code, r²SCAN+rVV10 single point, 2 runs (12 atoms, spin-polarised): 7 s (3×3×3 k-mesh) and 11 s (36 k-points, light settings) on 16 vCPUs.", "Our DFT code, r²SCAN+rVV10 single point (12 atoms, 36 k-points, light settings): 23 s on 4 vCPUs (Intel Xeon).", "Our DFT code, r²SCAN+rVV10 relaxation, 2 runs (12 atoms): 21 s (80 k-points, 6 steps) and 35 s (192 k-points, 4 steps) on 16 vCPUs (Intel Xeon).", "Our DFT code, r²SCAN+rVV10 single point with band energies (12 atoms, 100 k-points, bands at 150 k-points): 21 s on 16 vCPUs (Intel Xeon).", "Our DFT code, r²SCAN+rVV10 single point with density of states (12 atoms, 36 k-points, 288-point k-mesh for the density of states): 17 s on 16 vCPUs (Intel Xeon).", "Our DFT code, r²SCAN+rVV10+SOC single point with density of states (12 atoms, 36 k-points, 288-point k-mesh for the density of states): 1.7 min on 16 vCPUs (Intel Xeon).", "Together these used 59 vCPU-minutes."]}}